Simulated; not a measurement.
{"formula": "In2RuI8", "space_group": "C2/m", "property": "Mössbauer parameters", "of": {"nucleus": "99Ru"}, "method": {"name": "r²SCAN+rVV10", "program": "dft", "known_error": "In our tests its isomer shifts missed 11 measured ones by 0.06 mm/s on average, of a range of 1.9."}, "notes": ["The parameters are for atoms at rest. Velocities are for the γ ray of 89.4 keV. The coupling is eQVzz, for the excited level's tabulated quadrupole moment Q of +231 mb (Stone, IAEA, INDC(NDS)-0833, 2021).", "The isomer shift is against Ru metal, from the density at the nucleus by a straight line that is fitted to the measured shifts of 11 sites. Four of those are complex ions, which we calculated in salts of our own choice. We haven't compared this nucleus's calculated couplings with measured ones.", "Spin–orbit coupling is left out, which can move the gradients at and beside In and I. In our tests it moved some heavy elements' by next to nothing, and Bi's in Bi₂Se₃ by over half.", "The line was fitted to shifts from −0.84 to +1.06 mm/s, so one outside that range may be further off.", "The remaining notes are on the crystal's structure and ground state.", "The gap of a halide in r²SCAN+rVV10 is typically 25 to 35% too narrow, by our tests."], "caution": "The crystal's structure or ground state is in some doubt; see the notes after the results.", "values": {"sites": {"Ru": {"isomer_shift_mm_per_s": -0.85, "quadrupole_coupling_mm_per_s": -0.2, "Vzz_1e21_V_per_m2": -2.62, "asymmetry": 0.57, "Vzz_axis": "towards a neighbouring I"}}}, "structure": {"cell": {"a": 14.9, "b": 8.087, "c": 7.114, "beta": 90.18}, "sites": [["In", "4i", 0.1561, 0, 0.5561], ["Ru", "2a", 0, 0, 0], ["I", "4i", 0.1631, 0, 0.1681], ["I", "4i", 0.3311, 0, 0.6616], ["I", "8j", 0.0616, 0.2367, 0.7652]], "relaxed_in": "r²SCAN+rVV10", "starting_structure": "a calculated one from the Alexandria database"}, "ground_state": {"method": "r²SCAN+rVV10", "program": "dft", "energy_above_hull_meV_per_atom": 48, "magnetic_order": "none"}, "notes_on_the_results": {"notes": ["By Löwdin's projections, Ru's d orbitals hold 7.44 electrons, and dxy + dx²−y² − (dxz + dyz)/2 − dz² is −0.07, with z along the axis of Vzz. These counts move charge from anions to cations, so they compare only between sites with like neighbours, and to about 0.03 electron. A positive imbalance makes Vzz more positive, but uneven p orbitals, which aren't counted, often outweigh it.", "The remaining notes are on the crystal's structure and ground state.", "The crystal's relaxation moved far from the starting structure."]}, "run_times": {"this_property": ["r²SCAN+rVV10 single point with electric field gradients (11 atoms, 90 k-points): 17 s on 16 vCPUs (Intel Xeon).", "r²SCAN+rVV10 single point (11 atoms, 90 k-points): 23 s on 16 vCPUs (Intel Xeon).", "Together these used 11 vCPU-minutes."]}}